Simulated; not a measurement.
{"formula": "Mg2Te3", "space_group": "C2/c", "property": "lattice thermal conductivity", "of": {"temperature_K": 600}, "method": {"name": "the phonons' Boltzmann equation with three-phonon, four-phonon and isotope scattering, and wave-like tunnelling between branches, on forces from r²SCAN+rVV10", "program": "The DFT code, phono3py 4.13 and FourPhonon 1.3, with our own scripts for the force constants", "known_error": "In our tests near 300 K, some in PBEsol, crystals that were too anharmonic for this method or had imaginary modes came out at 0.3 to 4 times the measured value."}, "notes": ["An element's sites are numbered in the order in which the structure lists them.", "Wavevectors q are in the reciprocal axes of the conventional cell.", "The values leave out spin–orbit coupling.", "The remaining notes are on the crystal's structure and ground state.", "The gap in r²SCAN+rVV10 is typically 20 to 30% too narrow, by our tests."], "caution": "Some of these results are doubtful; see the notes after them.", "values": {"conductivity_W_per_m_K": null}, "structure": {"cell": {"a": 11.907, "b": 6.109, "c": 8.158, "beta": 103.43}, "sites": [["Mg", "8f", 0.12, 0.1897, 0.1001], ["Te", "4e", 0, 0.8727, 0.25], ["Te", "8f", 0.1818, 0.4246, 0.4144]], "relaxed_in": "r²SCAN+rVV10", "starting_structure": "a calculated one from the Open Quantum Materials Database"}, "ground_state": {"method": "r²SCAN+rVV10", "program": "dft", "energy_above_hull_meV_per_atom": 84, "magnetic_order": "none"}, "notes_on_the_results": {"notes": ["The conductivity isn't settled, since in displacements as large as thermal motion's at 600 K the cubic forces are 31.5% of the harmonic ones, and we trust force constants of the lattice at rest only up to 30%. Its phonons' widths are on average 7.9% of their frequencies. The fitted force constants give no imaginary phonon.", "The solution itself came to 0.74 W/(m K), as a mean over directions. That and the figures below may be far off, and count as no values. In our tests, crystals that were too anharmonic mostly came out at 0.4 to 0.9 times their measured conductivities, but CuI at 4 times. The force constants were fitted to the forces in 142 randomly displaced supercells, with Born charges found by perturbation theory with r²SCAN.", "By direction, the solution came to 0.51 W/(m K) along a, 0.68 along b and 1.03 along c.", "The heat capacity is 1.42 MJ/(m³ K). In displacements as large as classical thermal motion's, the cubic forces are 31% of the harmonic ones. The strongest bonds set that figure, which says little of a loosely held atom. Over all the modes, most of which carry little heat, the phonons' widths are on average 7.9% of their frequencies, and would be 5.1% without four-phonon scattering. Four-phonon collisions make 16% of the scattering of those that carry the heat.", "Half of the heat is carried by phonons below 34 cm⁻¹, and nine tenths below 98, in a spectrum that reaches 288 and whose widest gap runs from 127 to 149. Half is carried by free paths of over 7.2 nm, in modes that hold 1.1% of the heat capacity. Half is carried by phonons that are faster than 1.8 km/s, and half by those that live longer than 3.8 ps. These medians follow whichever modes still carry the heat, so more scattering can raise them. Those figures are of the mean over directions. In the worst one, half of the heat is carried by modes that hold 1.3% of the heat capacity, and the carriers' velocities have a median component that way of 0.97 km/s, and their lifetimes a median of 2.7 ps. In the best, those are 0.59%, 1.6 km/s and 4.4 ps.", "By frequency, in steps of 20 cm⁻¹ from zero, the shares of the heat are 25, 32, 17, 7, 8, 4 and 0%, with 5% above 140. By branch, counted from the lowest at each wavevector, the first 6 carry 17, 22, 27, 5, 3 and 2%, and the other 24 together 23%.", "These are the 8 modes with the largest shares of the heat on this mesh of 990 wavevectors, each with its number of equivalent wavevectors, its frequency, speed and lifetime, and their joint share: branch 3 at q = (0, 0, 1/9), ×2, 20 cm⁻¹, 4.1 km/s, 19 ps, 2.7%; branch 3 at q = (0, 1/11, 0), ×2, 20 cm⁻¹, 3.9 km/s, 19 ps, 2.6%; branch 3 at q = (1/5, 0, −1/9), ×2, 22 cm⁻¹, 3.6 km/s, 18 ps, 2.4%; branch 3 at q = (0, 1/11, 1/9), ×4, 28 cm⁻¹, 3.9 km/s, 9.2 ps, 2.2%; branch 1 at q = (0, 0, 1/9), ×2, 10 cm⁻¹, 2.1 km/s, 58 ps, 2.1%; branch 3 at q = (1/5, 0, 0), ×2, 14 cm⁻¹, 3.3 km/s, 16 ps, 1.9%; branch 2 at q = (0, 0, 1/9), ×2, 11 cm⁻¹, 2.5 km/s, 35 ps, 1.8%; branch 2 at q = (1/5, 1/11, −1/9), ×4, 19 cm⁻¹, 2.1 km/s, 20 ps, 1.5%. The modes nearest Γ also stand for the longer waves that the mesh misses, so their shares, and those of the lowest frequencies, depend on the mesh. The four-phonon rates are sampled at random, so the lifetime and share of a mode that is scattered mostly that way can be far off.", "It would be 16% higher without four-phonon scattering, the same with one isotope of each element, and the same by relaxation times, which treat every collision as resisting the flow. Tunnelling between modes gives 23% of it, or 0.17 W/(m K), which is left out of the shares of the heat above. Our own correction for the longest sound waves, which phono3py's mesh samples poorly, gives 9% of the conductivity. In grains of 100 nm, whose walls scatter every phonon, it is 0.65 W/(m K), or 88% as much. That includes 0.17 W/(m K) of tunnelling, which was calculated again with the walls' scattering added to the modes' widths. Of the heat in those grains, tunnelling aside, half is carried below 39 cm⁻¹ and nine tenths below 104, and the lowest three branches carry 61%. With tunnelling, the conductivity within such a grain is 0.46 W/(m K) along a, 0.60 along b and 0.88 along c. Tunnelling isn't calculated again for the mean values without four-phonon scattering and with one isotope of each element, but is held at 0.17 W/(m K).", "By the fitted force constants, the lowest optical mode at Γ is 52 cm⁻¹, with 89% of its kinetic energy on Te (81% on Te2) and 11% on Mg; and the lowest mode of the waves that double the cell, at the zone-boundary point q = (1, 0, 0), is 22 cm⁻¹, moving the atoms mostly along a, with 89% of its kinetic energy on Te (65% on Te2 and 24% on Te1) and 11% on Mg. Under 40 cm⁻¹ the fit can be off by tens of cm⁻¹, and can hide a weak instability. A mode can be low because its atoms are heavy, so these shares needn't show which atom is held most loosely.", "At 600 K its phonons are strongly damped. Heat then also shifts their frequencies, which is left out, and can change the value by a third or more.", "A separate calculation of its harmonic spectrum, by frozen waves, found no imaginary mode at its own wavevectors."]}, "run_times": {"this_property": ["Drawing of randomly displaced supercells: 1 s on 4 vCPUs (AMD EPYC).", "r²SCAN+rVV10 single point, 138 runs: from 5 s (30 atoms, 2×2×2 k-mesh) to 68 s (50 atoms, 9 k-points) on 16 vCPUs, summing to 37 min.", "r²SCAN+rVV10 single point, 8 runs (30 atoms, 6 k-points): 30 to 42 s each on 4 vCPUs (Intel Xeon), summing to 4.5 min.", "r²SCAN DFPT permittivity and Born charges with their ground state (10 atoms, 60 k-points, further k-points of its own for the field's response): 49 s on 16 vCPUs (Intel Xeon).", "phono3py and FourPhonon, phonon Boltzmann transport with three-phonon scattering and randomly sampled four-phonon processes, after a fit of force constants to given forces (10 atoms, 990 three-phonon q-points): 5.5 min on 16 vCPUs (Intel Xeon).", "Together these used 12 vCPU-hours."]}}